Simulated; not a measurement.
{"formula": "V8Cr2Mn", "space_group": "C2/m", "property": "orbital make-up of the electronic states", "method": {"name": "r²SCAN, with Löwdin's projections of the states", "program": "our DFT code", "known_error": "In our tests on 61 crystals, our DFT code and VASP agreed within 0.05 eV on a centre and 1 point on a share nine times in ten, but another choice of orbitals often changes a share by 10 to 60% of itself, and typically moves a centre by 0.1 eV, or by 0.3 for an early metal's d and 0.7 for a metal's p."}, "notes": ["Our DFT code projects the states on free atoms' orbitals, made orthogonal by Löwdin's method, and our own script averages over energy, so counts and shares are approximate.", "A shell's centre is the mean energy of the middle 80% of its filled states, over all its element's atoms, and its marks are the means around their 10% and 90% points. Its count includes its share of the bonds, so a formally empty shell has one too.", "Energies are from the Fermi level, and states are counted down to −12 eV, or −17 for V 3d and Cr 3d. A shell may have gaps between its marks, so its centre is a mean and needn't be a level. Weight in a distant band can pull a mark far out, and the centre too.", "Densities of states are of both spins, and are converged to about 5%, except beside narrow peaks and in dips. Those at the Fermi level are averaged over about 0.1 eV, so beside a steep edge they take in its tail.", "The rest of the states lies in shells that aren't named, such as most elements' outer s, or in no orbital, as between the atoms. Most metals' empty p shells aren't projected on, so their neighbours' counts and shares take in part of that weight.", "The remaining notes are on the crystal's structure and ground state.", "r²SCAN puts the magnetic metals Cr, Fe and Co too low in energy beside many of their compounds, so one that has been made can seem unstable, most of all where that element is among its competing phases.", "r²SCAN can give a metal moments that are too large, or that the real one lacks, and can choose the wrong order."], "values": {"filled_shells": {"V 3d": {"electrons_per_atom": 4.0, "centre_eV": -1.53, "lower_mark_eV": -3.2, "upper_mark_eV": -0.3}, "Cr 3d": {"electrons_per_atom": 5.2, "centre_eV": -1.69, "lower_mark_eV": -3.1, "upper_mark_eV": -0.5}, "Mn 3d": {"electrons_per_atom": 6.0, "centre_eV": -1.73, "lower_mark_eV": -3.1, "upper_mark_eV": -0.6}}, "states_at_the_fermi_level_per_eV_per_atom": 1.05, "mean_states_per_eV_per_atom_in_ranges_from_the_fermi_level": {"−1.5 to 0 eV": 1.59, "−0.3 to 0 eV": 1.31, "0 to 0.3 eV": 0.88, "0 to 1.5 eV": 0.74}, "shares_at_the_fermi_level_percent": {"V 3d": 70, "Cr 3d": 12, "Mn 3d": 4, "the rest": 14}, "states_at_the_fermi_level_per_eV_per_atom_of_its_element": {"V 3d": 1.01, "Cr 3d": 0.68, "Mn 3d": 0.52}}, "structure": {"cell": {"a": 13.691, "b": 4.17, "c": 4.865, "beta": 90.36}, "sites": [["V", "4i", 0.0894, 0, 0.4429], ["V", "4i", 0.1801, 0, 0.9119], ["V", "4i", 0.3626, 0, 0.8091], ["V", "4i", 0.4544, 0, 0.2637], ["Cr", "4i", 0.273, 0, 0.3681], ["Mn", "2a", 0, 0, 0]], "relaxed_in": "r²SCAN", "starting_structure": "a calculated one from the Alexandria database"}, "ground_state": {"method": "r²SCAN", "program": "our DFT code", "energy_above_hull_meV_per_atom": 35, "magnetic_order": "antiferromagnetic"}, "notes_on_the_results": {"notes": ["Within 1.5 eV of the Fermi level the density of states, per eV and atom and averaged over about 0.1 eV, is highest (1.87) at the lower end of that range. Within 1.5 eV of the Fermi level it is lowest (0.47) at +0.55 eV.", "The remaining notes are on the crystal's structure and ground state.", "Another structure of this formula, one from Alexandria in space group C2/m too but with its atoms arranged differently, lies 19 meV per atom below the crystal."]}, "run_times": {"this_property": ["Our DFT code, r²SCAN single point with density of states (22 atoms, 9×9×9 k-mesh, 17×17×17 k-mesh for the density of states, spin-polarised): 11 min on 16 vCPUs (Intel Xeon)."]}}